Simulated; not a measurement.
{"formula": "CsHoMnCl6", "space_group": "P312", "property": "refractive index and optical absorption", "method": {"name": "r²SCAN+U+rVV10 by independent particles, moved to HSE06's gap, without excitons, local fields, phonons or spin–orbit coupling", "program": "our DFT code", "known_error": "We have no test on magnets or with 4f electrons held in the core, and in our tests on 54 other crystals with direct gaps over 1.2 eV, it missed the refractive index measured below the gap by 3% on average."}, "notes": ["In a magnet one shift for all transitions is crude, and those within an ion's own shell, which colour many such crystals, are missing. The 4f electrons of Ho are held in the core, so every transition from or to them is missing, and the real crystal can absorb light below these onsets.", "The onsets share the error of HSE06's gap. We have no test on such salts of divalent manganese, and in our tests on ten ionic halides without moments, to which it gave 4 to 6 eV, HSE06 was 1.1 to 2.6 eV narrower than the measured band gap.", "The remaining notes are on the crystal's structure and ground state.", "Ho is calculated as trivalent, with its 4f electrons held in the core, so their moment and levels are left out. Its PAW file is pslibrary's, regenerated with an added f projector that was set by agreement with VASP.", "In our tests on five chlorides and bromides, the gap in r²SCAN with a U was up to 1.5 eV too narrow.", "r²SCAN+U+rVV10 can choose the wrong magnetic order, or give one to a crystal that really has none."], "caution": "The crystal's structure or ground state is in some doubt; see the notes after the results.", "values": {"refractive_index_at_long_wavelengths": 1.65, "electronic_permittivity": 2.71, "refractive_index_at_589_nm": 1.67, "refractive_index_at_589_nm_by_polarisation": {"across c": 1.67, "along c": 1.66}, "birefringence_at_long_wavelengths": 0.005, "birefringence_at_589_nm": 0.006, "abbe_number": 42, "onset_of_direct_absorption_at_1_per_μm_eV": 5.75, "onset_above_band_gap_eV": 0.25, "onset_of_direct_absorption_at_10_per_μm_eV": 6.7, "direct_absorption_at_589_nm_per_μm": 0, "efficiency_of_an_ideal_solar_cell_0.5_μm_thick_by_direct_absorption_percent": 0.0}, "structure": {"cell": {"a": 6.705, "c": 7.647}, "sites": [["Cs", "1a", 0, 0, 0], ["Ho", "1d", "1/3", "2/3", 0.5], ["Mn", "1f", "2/3", "1/3", 0.5], ["Cl", "6l", 0.3783, 0.0084, 0.3053]], "relaxed_in": "r²SCAN+U+rVV10 (U = 1.7 eV on Mn)", "starting_structure": "a calculated one from the Alexandria database"}, "ground_state": {"method": "r²SCAN+U+rVV10", "program": "our DFT code", "energy_above_hull_meV_per_atom": 41, "magnetic_order_without_4f_moments": "ferromagnetic", "kind_of_order_is_decided_in_this_method": false}, "notes_on_the_results": {"notes": ["Every transition is moved up by 0.85 eV, which makes the least direct gap 5.59 eV, as in HSE06. The band gap in HSE06 is 5.51 eV, and without a phonon or the flip of a spin nothing is absorbed between the two.", "The transition across r²SCAN+U+rVV10's least direct gap, at Γ, is weak: its Kane energy 2|p|²/m is 0.32 eV, as a mean over polarisations (0.48 across c and 0.00 along c). That is summed over the 2 transitions within about 0.03 eV of the lowest. The first transition at that point whose mean Kane energy is 1 eV or more lies 1.07 eV higher.", "Some polarisation reaches 1 per μm at 5.72 eV, and at 6.15 eV all of them do, a spread of 0.43 eV. By axis, it is first reached at 5.72 eV across c and 6.11 eV along c. In between, the strongest absorption falls back to 0.68 per μm, at 6.10 eV.", "Up to 13 eV, the mean ε₂, smoothed by 0.1 eV, has peaks of 0.17 at 6.2 eV, 3.4 at 7.4 eV, 3.9 at 9.4 eV and 3.1 at 10.7 eV.", "The remaining notes are on the crystal's structure and ground state.", "The magnetic order is undecided, since the lowest states are too close to rank with confidence.", "The gap depends on the order: in r²SCAN+U+rVV10 and on the same k-points, another state, with opposed spins and no net moment, has a gap that is 0.07 eV wider."]}, "run_times": {"this_property": ["Our DFT code, HSE06 single point with band energies (9 atoms, 3×3×3 k-mesh, bands at 7 k-points, spin-polarised): 3.4 min on 16 vCPUs (Intel Xeon).", "Our DFT code, r²SCAN+U+rVV10 single point with independent-particle optics (9 atoms, 192 k-points, 103 bands, k·p interpolation between the k-points, spin-polarised): 67 s on 16 vCPUs (Intel Xeon).", "Our DFT code, r²SCAN+U+rVV10 single point with independent-particle optics (9 atoms, 192 k-points, 1 k-point for the optics, 39 empty bands, spin-polarised): 22 s on 16 vCPUs (AMD EPYC).", "Together these used 78 vCPU-minutes."]}}